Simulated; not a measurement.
{"formula": "ZrCuGa", "space_group": "P6_3/mmc", "property": "shifts of the vibrations at Γ with pressure", "method": {"name": "harmonic modes at Γ, from force constants by perturbation theory in r²SCAN, in cells with 2% less and more volume, with the shape and atoms relaxed", "program": "The DFT code, with our own scripts for the modes and their slopes", "known_error": "In our only test on a metal, Sb, the slope was nearly twice the measured one, while in 14 insulators without moments, half of 62 measured slopes, all under 10 cm⁻¹ per GPa, were met within 0.4."}, "notes": ["A Grüneisen parameter is −d ln ν/d ln V, and a slope is that times the frequency over the bulk modulus, both at zero pressure and 0 K.", "A line whose frequency is imaginary or zero is given no shift.", "In our tests, two codes' Grüneisen parameters differed by up to 0.15 for lines above 170 cm⁻¹, and mostly by up to 0.4 for those from 90 to 150, and none under 90 was compared. For a line near 90 cm⁻¹ that pressure softens fast, they were −5.9 and −4.4.", "A negative frequency is an imaginary one.", "The k-points can move a metal's low modes far: in our tests a denser mesh raised one by half in one metal, and made a large imaginary one real in another.", "The remaining notes are on the crystal's structure and ground state.", "A real form can lie above another if it is made at high pressure or temperature. DFT can also misrank two forms, as r²SCAN puts rutile above anatase, and hcp Co above bcc."], "caution": "Some of these results are doubtful; see the notes after them.", "values": {"highest_mode_slope_cm-1_per_GPa": null, "highest_mode_gruneisen_parameter": null, "least_gruneisen_parameter_of_modes_from_50_cm-1": null, "modes": [{"frequency_cm-1": -125, "symmetry": "A2u", "allowed_in": "infrared", "gruneisen_parameter": null, "slope_cm-1_per_GPa": null, "kinetic_energy_and_motion": "Cu 63%, Ga 35%"}, {"frequency_cm-1": 80, "symmetry": "B1g", "allowed_in": "neither Raman nor infrared", "gruneisen_parameter": null, "slope_cm-1_per_GPa": null, "kinetic_energy_and_motion": "Cu 99%"}, {"frequency_cm-1": 126, "symmetry": "B1g", "allowed_in": "neither Raman nor infrared", "gruneisen_parameter": null, "slope_cm-1_per_GPa": null, "kinetic_energy_and_motion": "Ga 99%"}, {"frequency_cm-1": 126, "symmetry": "E2g", "allowed_in": "Raman", "gruneisen_parameter": null, "slope_cm-1_per_GPa": null, "kinetic_energy_and_motion": "Cu 54%, Ga 46%"}, {"frequency_cm-1": 158, "symmetry": "E2u", "allowed_in": "neither Raman nor infrared", "gruneisen_parameter": null, "slope_cm-1_per_GPa": null, "kinetic_energy_and_motion": "Zr 100%"}, {"frequency_cm-1": 159, "symmetry": "A2u", "allowed_in": "infrared", "gruneisen_parameter": null, "slope_cm-1_per_GPa": null, "kinetic_energy_and_motion": "Zr 57%, Ga 34%"}, {"frequency_cm-1": 197, "symmetry": "E1u", "allowed_in": "infrared", "gruneisen_parameter": null, "slope_cm-1_per_GPa": null, "kinetic_energy_and_motion": "Zr 56%, Cu 37%"}, {"frequency_cm-1": 221, "symmetry": "B2u", "allowed_in": "neither Raman nor infrared", "gruneisen_parameter": null, "slope_cm-1_per_GPa": null, "kinetic_energy_and_motion": "Zr 100%"}, {"frequency_cm-1": 249, "symmetry": "E1u", "allowed_in": "infrared", "gruneisen_parameter": null, "slope_cm-1_per_GPa": null, "kinetic_energy_and_motion": "Ga 62%, Cu 35%"}, {"frequency_cm-1": 253, "symmetry": "E2g", "allowed_in": "Raman", "gruneisen_parameter": null, "slope_cm-1_per_GPa": null, "kinetic_energy_and_motion": "Ga 54%, Cu 46%"}], "bulk_modulus_GPa": 129, "percent_change_of_axes_for_1_percent_of_volume": {"a": 0.25, "c": 0.49}}, "structure": {"cell": {"a": 4.2, "c": 6.464}, "sites": [["Zr", "2a", 0, 0, 0], ["Cu", "2c", "1/3", "2/3", 0.25], ["Ga", "2d", "1/3", "2/3", 0.75]], "relaxed_in": "r²SCAN", "starting_structure": "a calculated one from the Materials Project"}, "ground_state": {"method": "r²SCAN", "program": "dft", "energy_above_hull_meV_per_atom": 25, "magnetic_order": "none"}, "notes_on_the_results": {"notes": ["If it's really a metal, free electrons largely hide the infrared lines.", "An imaginary frequency means that in r²SCAN the crystal would distort along that vibration. Moving the atoms along the vibration at 125i cm⁻¹ would lower the space group to P6_3mc.", "No shift counts as a value, since the structure is unstable as calculated.", "Its harmonic spectrum, by frozen waves, has a mode of 124i cm⁻¹ at Γ, so the crystal may distort at 0 K, and all of this is for the undistorted structure.", "The remaining notes are on the crystal's structure and ground state.", "The crystal lies 25 meV per atom above another structure of this formula, one built by analogy with a form of ZrAuGa, in space group P-6m2."]}, "run_times": {"this_property": ["r²SCAN relaxation in a fixed cell, 5 runs (6 atoms, 1,152 k-points, 1 step): 5 to 8 s each on 16 vCPUs, summing to 31 s.", "r²SCAN DFPT Γ-point phonons with their ground state, 3 runs (6 atoms, 1,152 k-points): 2.5 to 2.7 min each on 16 vCPUs (AMD EPYC), summing to 7.9 min.", "Together these used 2.2 vCPU-hours."]}}